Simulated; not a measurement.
{"formula": "NiP4O12", "space_group": "P-1", "property": "magnetic ordering temperature, exchange couplings and magnons", "method": {"name": "r²SCAN+U (U = 2.4 eV on Ni) fit to collinear orders' energies, with a classical Monte Carlo", "program": "The DFT code and UppASD 6.0.2", "known_error": "On oxides and fluorides with a U it was mostly too low, and came within a quarter of the measured ordering temperature for 7 of 9 in our first test but only 1 of 11 in a second, where it gave 0.1 to 2 times the measured one, and it was far too high for a ferromagnetic iodide."}, "notes": ["These values belong to the calculated collinear order, which may well not be the real one, and another order would have others.", "The couplings are from the energies of collinear orders, with the relaxed crystal held. 13 runs were made, in cells of up to 68 atoms. The k-meshes have 24 to 48 points.", "The Curie–Weiss temperature is much rougher than an ordering temperature, and can have the wrong sign where couplings compete.", "With a U the couplings and magnons may still be too strong. Classical spins order too low, which can hide that in the temperature.", "An element's sites are numbered as they come in the structure.", "The remaining notes are on the crystal's structure and ground state.", "In our tests on oxides, the gap in r²SCAN with a U missed measured ones by 0.5 eV on average, and was about as often too wide as too narrow.", "r²SCAN+U can choose the wrong magnetic order, or give one to a crystal that really has none."], "caution": "Some of these results are doubtful; see the notes after them.", "values": {"curie_temperature_K": null}, "structure": {"cell": {"a": 4.798, "b": 9.613, "c": 10.277, "alpha": 74.26, "beta": 87.13, "gamma": 85.92}, "sites": [["Ni", "1a", 0, 0, 0], ["Ni", "1g", 0, 0.5, 0.5], ["P", "2i", 0.1755, 0.2466, 0.1089], ["P", "2i", 0.2552, 0.6207, 0.7188], ["P", "2i", 0.4581, 0.7211, 0.4531], ["P", "2i", 0.4648, 0.9688, 0.2056], ["O", "2i", 0.0727, 0.1901, 0.9986], ["O", "2i", 0.0827, 0.706, 0.8088], ["O", "2i", 0.0936, 0.5127, 0.6779], ["O", "2i", 0.2285, 0.0233, 0.8155], ["O", "2i", 0.2346, 0.3071, 0.536], ["O", "2i", 0.3052, 0.605, 0.4169], ["O", "2i", 0.3151, 0.9195, 0.1025], ["O", "2i", 0.3165, 0.7517, 0.5878], ["O", "2i", 0.3214, 0.1198, 0.2221], ["O", "2i", 0.3672, 0.3668, 0.0507], ["O", "2i", 0.3844, 0.8748, 0.3538], ["O", "2i", 0.4749, 0.4446, 0.2145]], "relaxed_in": "r²SCAN+U (U = 2.4 eV on Ni)", "starting_structure": "a calculated one from the Materials Project"}, "ground_state": {"method": "r²SCAN+U", "program": "dft", "energy_above_hull_meV_per_atom": 129, "magnetic_order": "ferrimagnetic", "kind_of_order_is_decided_in_this_method": false}, "notes_on_the_results": {"notes": ["The fit is too poor for any of the figures below to be given as a value. Such a misfit comes from couplings of more than two spins, from orbitals that are filled differently in different orders, or from longer couplings than could be fitted.", "They are fitted to E = −Σ J e·e over pairs of unit vectors, so a positive J favours parallel spins. There are 6 couplings, out to 9.0 Å, which take in those of longer bonds. Of the couplings, 3 are too small to tell from none, and taken as none. The fit has no separate term for one bond within that reach, at 7.74 Å, so its coupling is either missing or taken in by others. The fit misses the energies by 0.33 meV per spin, where those energies span 3.9 meV per spin. The spins are Ni2 1.0 and Ni1 3.0 μB, by the orders' net moments.", "The chief couplings in meV, each with the first atom's number of such neighbours and how their spins lie: Ni2–Ni2 −1.12 (2 at 4.80 Å, parallel); Ni2–Ni1 +0.29 (2 at 7.93 Å, opposed), −1.22 (2 at 8.95 Å, opposed).", "All of one atom's couplings add up to: Ni2 −0.39, Ni1 +1.86 meV. In such a sum each counts as positive where it favours this order. In the model, parallel spins lie 1.9 meV per spin above this order, with the structure held.", "Cooled in UppASD, the model ends in a spiral or canted state, 1.7 meV per spin below this order. That gain is 82.2% of the cooled state's energy. In that state the Ni2–Ni2 pairs at 4.80 Å that are parallel in this order have a mean cosine of −1.00, and the Ni2–Ni1 pairs at 7.93 Å that are opposed in this order have a mean cosine of +1.00.", "In a classical Monte Carlo (UppASD) the cooled state orders at 7.0 K, against 17 K in mean field. That state isn't the collinear order that was calculated. In one direction its order has next to no stiffness, since its layers or chains are hardly coupled or since couplings cancel, and a lone layer or chain of such spins never quite orders. So the Monte Carlo's figure is only an estimate: the temperature at which the order spreads across the finite sample that was simulated, or across one of its layers. Whether and where the real crystal orders would depend on its anisotropy and on quantum fluctuations, which are left out. The Curie–Weiss temperature is −5.2 K for these classical spins. In a ferrimagnet the Curie–Weiss temperature describes only the susceptibility far above the transition, and says little about the transition itself.", "With the same couplings, quantum spins that all had one S would have mean-field and Curie–Weiss temperatures (S + 1)/S times as large as these classical ones. But the model's moments differ in size, and if the real spins do too, no such factor holds.", "The remaining notes are on the crystal's structure and ground state.", "The crystal's relaxation began in space group C2/m with 34 atoms in the primitive cell, and didn't keep that symmetry.", "The magnetic order is undecided, since the order that was lowest in rougher runs has no final run on this structure.", "The pattern of the opposed spins is in doubt, since the order that was lowest in rougher runs seems to lack a change of structure by which the ground state gained.", "Against the structure on which the magnetic orders were first compared, the lowest one's relaxation strains the crystal by up to 3.7% and shifts atoms by up to 0.53 Å."]}, "run_times": {"this_property": ["r²SCAN+U single point, 13 runs (spin-polarised): from 50 s (34 atoms, 48 k-points) to 2.1 min (68 atoms, 3×3×3 k-mesh) on 16 vCPUs (Intel Xeon), summing to 16 min.", "UppASD, classical Heisenberg Monte Carlo temperature scan with the model's ground state (2 spins and 5 couplings per cell, supercells of some thousands of spins): 31 s on 16 vCPUs (AMD EPYC).", "Together these used 4.3 vCPU-hours."]}}